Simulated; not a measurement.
{"formula": "Y3InSe2", "space_group": "Immm", "property": "electric field gradients and quadrupole couplings", "method": {"name": "r²SCAN+rVV10", "program": "dft", "known_error": "In our tests on 74 crystals, 83 quadrupole couplings of various elements lay typically 10% from the measured ones, and within 25% four times in five, though small ones can be far off."}, "notes": ["The gradients are for atoms at rest. Vzz is the tensor's principal value of largest size. A coupling is the size of eQVzz/h, for the isotope's tabulated quadrupole moment Q (Stone, IAEA, INDC(NDS)-0833, 2021). A site's number counts its element's sites in the structure's order.", "Spin–orbit coupling is left out, which can move the gradients at and beside In. In our tests it moved some heavy elements' by next to nothing, and Bi's in Bi₂Se₃ by over half."], "caution": "Some of these results are doubtful; see the notes after them.", "values": {"sites": {"Y1": {"Vzz_1e21_V_per_m2": -6.64, "asymmetry": 0.26}, "Y2": {"Vzz_1e21_V_per_m2": 4.96, "asymmetry": 0.14}, "In": {"Vzz_1e21_V_per_m2": 13.6, "asymmetry": 0.42, "Vzz_axis": "along a", "isotope": "115In", "quadrupole_coupling_size_MHz": 253, "highest_NQR_line_MHz": 41.6}, "Se": {"Vzz_1e21_V_per_m2": 1.17, "asymmetry": 0.2}}}, "structure": {"cell": {"a": 4.02, "b": 5.93, "c": 12.911}, "sites": [["Y", "2a", 0, 0, 0], ["Y", "4i", 0, 0, 0.3251], ["In", "2d", 0.5, 0, 0.5], ["Se", "4j", 0.5, 0, 0.1658]], "relaxed_in": "r²SCAN+rVV10", "starting_structure": "a calculated one from the Alexandria database"}, "ground_state": {"method": "r²SCAN+rVV10", "program": "dft", "energy_above_hull_meV_per_atom": 12, "magnetic_order": "none"}, "notes_on_the_results": {"notes": ["By Löwdin's projections, In's p orbital along the axis of Vzz holds 0.78 electrons, and the two across it 0.95 each on average. These counts move charge from anions to cations, so they compare only between sites with like neighbours, and to about 0.03 electron. In our tests an imbalance of under 0.2 electron followed the gradient poorly.", "At Y1, Y2 and Se, a coarser mesh of k-points may change the gradient by up to a quarter, or by 0.04 × 10²¹ V/m² where it is small."]}, "run_times": {"this_property": ["r²SCAN+rVV10 single point with electric field gradients, 2 runs (6 atoms): 13 s (1,280 k-points) and 14 s (2,560 k-points) on 16 vCPUs (AMD EPYC).", "r²SCAN+rVV10 single point (6 atoms, 576 k-points): 24 s on 4 vCPUs (AMD EPYC).", "Together these used 8.8 vCPU-minutes."]}}